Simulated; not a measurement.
{"formula": "Tl3LaPu2Se6", "space_group": "C2/m", "property": "band gap", "method": {"name": "HSE06, without phonons or spin–orbit coupling", "program": "dft", "known_error": "We have no test on such magnets, and in our tests on four magnetic dioxides of actinides HSE06 missed the measured gap by 0.3 eV on average."}, "notes": ["Whether the gap is direct is judged in the zone of the magnetic cell, which is twice as large as the crystal's primitive cell and folds its bands.", "Spin–orbit coupling, which is left out, splits a partly filled f shell, and may change this gap markedly.", "The remaining notes are on the crystal's structure and ground state.", "A partly filled 5f shell has several states in r²SCAN, and a calculation can end in one that is up to 0.1 eV per atom above the lowest, with another gap and another ranking of the magnetic orders.", "r²SCAN puts the filled 5f levels of plutonium too high and the empty ones too low, so the real gap may be much wider than r²SCAN's.", "r²SCAN+rVV10 can choose the wrong magnetic order, or give one to a crystal that really has none."], "caution": "The crystal's structure or ground state is in some doubt; see the notes after the results.", "values": {"band_gap_eV": 2.09, "gap_type": "indirect, but nearly direct", "least_direct_gap_eV": 2.1, "band_gap_with_spin_orbit_eV": null}, "structure": {"cell": {"a": 7.482, "b": 12.864, "c": 7.993, "beta": 108.05}, "sites": [["Tl", "2a", 0, 0, 0], ["Tl", "4g", 0, 0.3348, 0], ["La", "2d", 0, 0.5, 0.5], ["Pu", "4h", 0, 0.1669, 0.5], ["Se", "4i", 0.2291, 0, 0.7089], ["Se", "8j", 0.2406, 0.3295, 0.7117]], "relaxed_in": "r²SCAN+rVV10", "starting_structure": "a calculated one from the Alexandria database"}, "ground_state": {"method": "r²SCAN+rVV10", "program": "dft", "energy_above_hull_meV_per_atom": 0, "band_gap_eV": 0.85, "band_gap_with_spin_orbit_eV": 0.77, "magnetic_order": "antiferromagnetic"}, "notes_on_the_results": {"notes": ["HSE06 with spin–orbit coupling isn't set up here for magnets. The change that the coupling makes in r²SCAN+rVV10 would leave a gap of 2.02 eV, but what it does to this partly filled shell there needn't hold in HSE06.", "The remaining notes are on the crystal's structure and ground state.", "The ground state's moments on plutonium are the spins alone, without the orbital moments that spin–orbit coupling brings. The real moments on plutonium, and their order, may be quite different, or they may vanish.", "The ground state's band edges weren't searched for again with spin–orbit coupling, so its gap with that may be too wide."]}, "run_times": {"this_property": ["HSE06 single point with band energies, 2 runs (24 atoms, 12 k-points, bands at 4 k-points, spin-polarised): 20 to 22 min each on 32 vCPUs (Intel Xeon).", "PBEsol+U single point, 2 runs (24 atoms, 4 k-points, spin-polarised): 27 to 61 s each on 4 vCPUs (Intel Xeon).", "PBEsol+U search for the lowest filling of the orbitals (24 atoms, 4 k-points, spin-polarised, light settings): 2.6 min on 4 vCPUs (Intel Xeon).", "Together these used 22 vCPU-hours."]}}